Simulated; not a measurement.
{"formula": "CaAu2ZnAl", "space_group": "I-4m2", "property": "Bader charges", "method": {"name": "r²SCAN, with Bader's analysis of the density", "program": "our DFT code", "known_error": "In our tests on over 100 crystals, our DFT code's and VASP's mean charges of an element differed by 0.01 e in the median, and by about 0.3 e at most, in perchlorates, where our DFT code's match a calculation with all the electrons."}, "notes": ["A Bader charge is not an oxidation state: in a salt it's usually smaller, and in an alloy it also counts how the atoms share the space.", "Our own script averages the atoms' charges, and gives any maximum of the density on a bond between two like atoms of a non-metal or metalloid to those atoms.", "Electrons between the atoms, as in an electride, count as an atom's unless the density has a maximum there.", "The values leave out spin–orbit coupling."], "structure": {"cell": {"a": 4.131, "c": 11.777}, "sites": [["Ca", "2a", 0, 0, 0], ["Au", "4e", 0, 0, 0.3829], ["Zn", "2c", 0, 0.5, 0.25], ["Al", "2d", 0, 0.5, 0.75]], "relaxed_in": "r²SCAN", "starting_structure": "a calculated one from the Alexandria database"}, "values": {"mean_charges_e": {"Ca": 1.46, "Au": -1.7, "Zn": 0.29, "Al": 1.65}, "mean_basin_volumes_Å3": {"Ca": 14.2, "Au": 30.9, "Zn": 15.1, "Al": 9.4}}, "ground_state": {"method": "r²SCAN", "program": "our DFT code", "energy_above_hull_meV_per_atom": 13, "magnetic_order": "none"}, "run_times": {"this_property": ["Our DFT code, r²SCAN single point with Bader charges (5 atoms, 864 k-points): 16 s on 4 vCPUs (AMD EPYC)."]}}